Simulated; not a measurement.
{"formula": "CrRu2Ir", "space_group": "P4/mmm", "property": "relaxed structure and formation energy", "method": {"name": "r²SCAN", "program": "dft", "known_error": "On magnetic metals in our tests, it missed measured formation enthalpies by 0.08 eV per atom and volumes by 2% on average. Its competing phases and elements may have used any of our builds. Put on one zero, their energies agreed within 0.13 meV per atom in nine of ten, but about one magnetic run in fifty ended in another state."}, "notes": ["A learned potential took the relaxation's first steps, and DFT finished it. No distortion of lower symmetry was looked for, except any that an order of spins or orbitals brings, so the crystal may be unstable against one.", "The values with spin–orbit coupling rest on a further run, with no atom moved and the spins started along c. All the others leave it out.", "The hull is built from a list of measured and predicted phases of these elements, in the same method. Most of those were relaxed by a learned potential and then loosely by DFT, which in a few left the potential's cell as it was.", "In our tests the cohesive energies of 22 transition metals missed by 0.4 eV per atom on average, and a compound carries its elements' errors in proportion.", "The states at the Fermi level are averaged over about 0.1 eV.", "The formation energy is relative to antiferromagnetic bcc Cr, hcp Ru and fcc Ir.", "Our list of phases has no other structure of this formula, so none was compared.", "r²SCAN puts the magnetic metals Cr, Fe and Co too low in energy beside many of their compounds, so one that has been made can seem unstable, most of all where that element is among its competing phases. In our tests, the formation energies of CoSb, Co₂P, Zr₂Co, HfCo₂, FeGe, FeSi and Cr₃Si lay about 0.1 to 0.2 eV per atom above measured ones, but those of Pt's alloys with Cr or Fe (CrPt₃, FePt, FePt₃ and Fe₃Pt) lay about as far below.", "The magnetic orders were compared without spin–orbit coupling, which is strong on Ru, and can change which is lowest.", "r²SCAN can give a metal moments that are too large, or that the real one lacks, and can choose the wrong order."], "values": {"formation_energy_eV_per_atom": -0.038, "energy_above_hull_meV_per_atom": 87, "cohesive_energy_eV_per_atom": 5.84, "band_gap_eV": 0.0, "states_at_fermi_level_per_eV_per_atom": 1.18, "unenhanced_sommerfeld_coefficient_mJ_per_K2_per_mol_of_atoms": 2.79, "density_g_per_cm3": 13.57, "volume_Å3_per_atom": 13.65, "magnetic_order": "ferrimagnetic", "kind_of_order_is_decided_in_this_method": true, "net_moment_μB_per_formula_unit": 0.77, "formation_energy_with_spin_orbit_eV_per_atom": -0.041, "band_gap_with_spin_orbit_eV": 0.0, "states_at_fermi_level_with_spin_orbit_per_eV_per_atom": 1.2, "dimensions_of_bonding": 3, "is_polar": false, "nearest_neighbours_Å": {"Cr–Ir": 2.67, "Ru–Ru": 2.67}, "neighbours": {"Cr": "4 Ir at 2.67 Å and 8 Ru at 2.69 Å [cuboctahedron]", "Ru": "4 Ru at 2.67 Å, 4 Cr at 2.69 Å and 4 Ir at 2.69 Å [cuboctahedron]", "Ir": "4 Cr at 2.67 Å and 8 Ru at 2.69 Å [cuboctahedron]"}, "shortest_distances_of_other_pairs_Å": {"Cr–Cr": 3.78, "Ir–Ir": 3.78}, "lowest_mixture_of_other_formulas": [{"formula": "CrIr", "space_group": "Pmma", "share_of_atoms": 0.5, "formation_energy_eV_per_atom": -0.249, "structure_is_by_analogy": true}, {"formula": "Ru", "share_of_atoms": 0.5}], "energy_above_that_mixture_meV_per_atom": 87}, "structure": {"cell": {"a": 3.782, "c": 3.819}, "sites": [["Cr", "1a", 0, 0, 0], ["Ru", "2e", 0, 0.5, 0.5], ["Ir", "1c", 0.5, 0.5, 0]], "relaxed_in": "r²SCAN", "before_relaxation": {"source": "a calculated one from the Alexandria database", "space_group": "P4/mmm", "cell": {"a": 3.787, "c": 3.806}, "sites": [["Cr", "1a", 0, 0, 0], ["Ru", "2e", 0, 0.5, 0.5], ["Ir", "1c", 0.5, 0.5, 0]]}}, "run_times": {"relaxation_and_ground_state": ["The learned potential PET-OMat, first guess at the structure, which DFT may not use (4 atoms): 11 s on 4 vCPUs (AMD EPYC).", "r²SCAN single point, 2 runs (4 atoms, spin-polarised): 6 s (180 k-points) and 8 s (588 k-points, light settings) on 4 vCPUs (AMD EPYC).", "r²SCAN relaxation (4 atoms, 686 k-points, spin-polarised, 7 steps): 12 s on 4 vCPUs (AMD EPYC).", "r²SCAN relaxation, 2 runs (spin-polarised, 5 steps): 6 s (8 atoms, 7×7×7 k-mesh) and 14 s (4 atoms, 3,920 k-points) on 16 vCPUs (AMD EPYC).", "r²SCAN single point, 11 runs: from 4 s (4 atoms, 588 k-points, light settings) to 13 s (8 atoms, 800 k-points, spin-polarised) on 4 vCPUs (AMD EPYC), summing to 75 s.", "r²SCAN single point (16 atoms, 160 k-points, spin-polarised, light settings): 8 s on 16 vCPUs (AMD EPYC).", "r²SCAN single point with band energies (4 atoms, 3,920 k-points, bands at 322 k-points, spin-polarised): 7 s on 16 vCPUs (AMD EPYC).", "r²SCAN single point with density of states (4 atoms, 2,662 k-points, spin-polarised): 14 s on 4 vCPUs (AMD EPYC).", "r²SCAN+SOC single point with density of states (4 atoms, 2,662 k-points): 28 s on 16 vCPUs (Intel Xeon).", "Together these used 25 vCPU-minutes."]}}